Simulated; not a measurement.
{"formula": "EuMgZn", "space_group": "P-62m", "property": "electric field gradients and quadrupole couplings", "method": {"name": "r²SCAN", "program": "dft", "known_error": "In our tests on 74 crystals, none a known magnet or with a U, 83 quadrupole couplings lay typically 10% from the measured ones, but small ones can be far off, and in four salts with nearly degenerate d orbitals Fe's Mössbauer splittings were mostly 1.6 to 3 times too large."}, "notes": ["The gradients are for atoms at rest. Vzz is the tensor's principal value of largest size. A coupling is the size of eQVzz/h, for the isotope's tabulated quadrupole moment Q (Stone, IAEA, INDC(NDS)-0833, 2021). A site's number counts its element's sites in the structure's order.", "Spin–orbit coupling is left out, which can move the gradients at and beside Eu. In our tests it moved some heavy elements' by next to nothing, and Bi's in Bi₂Se₃ by over half.", "We haven't compared a gradient at Eu with measurement, so the known error doesn't cover it.", "The gradients are those of the magnetic state, whose order, uneven filling of the orbitals or slight distortion can give a site a gradient or an asymmetry that the structure's symmetry forbids. Where it makes a site's atoms differ, the largest is given. An NQR line leaves out the hyperfine field of that order, which would split it.", "The remaining notes are on the crystal's structure and ground state.", "r²SCAN puts Eu's filled 4f levels too high, which narrows the gap of a compound of divalent Eu or closes it, and its volume can be 5% too small.", "r²SCAN can choose the wrong magnetic order in a metal."], "caution": "Some of these results are doubtful; see the notes after them.", "structure": {"cell": {"a": 7.56, "c": 4.594}, "sites": [["Eu", "3f", 0.417, 0, 0], ["Mg", "3g", 0.763, 0, 0.5], ["Zn", "1a", 0, 0, 0], ["Zn", "2d", "1/3", "2/3", 0.5]], "relaxed_in": "r²SCAN", "starting_structure": "a calculated one from the Alexandria database"}, "values": {"sites": {"Eu": {"Vzz_1e21_V_per_m2": 3.34, "asymmetry": 0.62, "isotope": "151Eu", "quadrupole_coupling_size_MHz": 72.9, "highest_NQR_line_MHz": 20.5}, "Mg": {"Vzz_1e21_V_per_m2": -0.3, "asymmetry": 0.73, "isotope": "25Mg", "quadrupole_coupling_size_MHz": 1.43, "highest_NQR_line_MHz": 0.396}, "Zn1": {"Vzz_1e21_V_per_m2": -2.4, "asymmetry": 0.0, "Vzz_axis": "along c", "isotope": "67Zn", "quadrupole_coupling_size_MHz": 7.09, "highest_NQR_line_MHz": 2.13}, "Zn2": {"Vzz_1e21_V_per_m2": 0.92, "asymmetry": 0.0, "Vzz_axis": "along c", "isotope": "67Zn", "quadrupole_coupling_size_MHz": 2.71, "highest_NQR_line_MHz": 0.812}}}, "ground_state": {"method": "r²SCAN", "program": "dft", "energy_above_hull_meV_per_atom": 2, "magnetic_order": "ferromagnetic"}, "notes_on_the_results": {"notes": ["At Zn1, a coarser mesh of k-points changes the gradient by 11%.", "At Eu and Mg, a coarser mesh of k-points may change the gradient by up to a quarter, or by 0.04 × 10²¹ V/m² where it is small."]}, "run_times": {"this_property": ["r²SCAN single point with electric field gradients, 2 runs (9 atoms, spin-polarised): 78 s (2,178 k-points) and 1.9 min (1,134 k-points) on 16 vCPUs."]}}